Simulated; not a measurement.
{"formula": "FeCr2Te4", "space_group": "C2/m", "property": "band gap", "method": {"name": "HSE06, without phonons or spin–orbit coupling", "program": "dft", "known_error": "In our tests HSE06 left no gap in two magnets that are measured to have one of about 1 eV or more."}, "notes": ["The calculation keeps the crystal's symmetry, so it could miss a gap that needs orbitals or charges to order, or atoms to pair.", "The remaining notes are on the crystal's structure and ground state.", "r²SCAN can give a metal moments that are too large, or that the real one lacks, and can choose the wrong order."], "structure": {"cell": {"a": 13.921, "b": 4.091, "c": 6.973, "beta": 120.54}, "sites": [["Fe", "2a", 0, 0, 0], ["Cr", "4i", 0.2518, 0, 0.2612], ["Te", "4i", 0.1256, 0, 0.4597], ["Te", "4i", 0.3718, 0, 0.0381]], "relaxed_in": "r²SCAN", "starting_structure": "a calculated one from the Materials Cloud three-dimensional crystals database, as copied in the data set Massive Atomic Diversity"}, "values": {"band_gap_eV": 0.0}, "ground_state": {"method": "r²SCAN", "program": "dft", "energy_above_hull_meV_per_atom": 52, "band_gap_eV": 0.0, "band_gap_with_spin_orbit_eV": 0.0, "magnetic_order": "ferromagnetic"}, "notes_on_the_results": {"notes": ["It isn't counted as a half-metal in HSE06: the minority spin has a gap of 0.12 eV, but the Fermi level lies at or beyond its lower edge."]}, "run_times": {"this_property": ["HSE06 single point with band energies, 2 runs (7 atoms, 108 k-points, bands at 7 k-points, spin-polarised): 6.6 to 9.7 min each on 16 vCPUs.", "PBEsol+U single point, 6 runs (7 atoms, 16 k-points, spin-polarised): 3 to 10 s each on 4 vCPUs (AMD EPYC), summing to 31 s.", "PBEsol+U search for the lowest filling of the orbitals (7 atoms, 16 k-points, spin-polarised, light settings): 10 s on 4 vCPUs (AMD EPYC).", "Together these used 4.4 vCPU-hours."]}}